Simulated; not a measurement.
{"formula": "CdZnTe2", "space_group": "Cm", "property": "point defect", "of": {"defect": "Cd on Zn's site", "site": ["Zn", "2a", 0.4938, 0, 0.4858]}, "method": {"name": "r²SCAN+rVV10 supercell at one k-point, searched from several starting structures in PBEsol, corrected for its size, and set against HSE06's band edges", "program": "VASP 6.6.1, with our DFT code for the band edges and the permittivity, and pydefect 0.10.1 for the correction", "known_error": "This sort of defect wasn't checked systematically, but donors' levels deeper than 0.1 eV were 0.4 eV from measured ones on average, and anion vacancies' 0.6 eV; formation energies were 0.5 eV off for Schottky and Frenkel pairs, nearly all in halides, and a like calculation of neutral oxygen vacancies was 0.8 eV off."}, "notes": ["Charges from +2 to −2 were calculated, in a supercell of 48 atoms whose images lie 11.8 Å apart. There, at one mean-value k-point, away from Γ, VASP relaxed 14 defect structures with PBEsol, and then, with r²SCAN+rVV10, the best at each charge that the defect held. A relaxation stops, often at its first step in the second functional, once it is predicted to gain under 4 meV more in the first or 8 meV in the second, and that gain is counted. One that runs out of steps may have up to 50 meV left. The size correction (after Kumagai and Oba) uses a static permittivity of 10.5 to 10.6 by axis. Of two sites it is on the one that is lowest at a charge of 0, by 0.00 eV in PBEsol. Its other charges were started only there, and on another site its levels may differ.", "An electron that might trap itself beside it wasn't sought. Only the nearest neighbours are listed, so longer bonds may be left out.", "The remaining notes are on the crystal's structure and ground state.", "The gap in r²SCAN+rVV10 is typically 20 to 30% too narrow, by our tests.", "With spin–orbit coupling a gap in r²SCAN+rVV10 is usually too narrow, so it needn't be nearer the real one than the gap without."], "caution": "Some of these results are doubtful; see the notes after them.", "structure": {"cell": {"a": 14.74, "b": 4.433, "c": 7.747, "beta": 99.74}, "sites": [["Cd", "2a", 0, 0, 0], ["Cd", "2a", 0.2449, 0, 0.7371], ["Zn", "2a", 0.4938, 0, 0.4858], ["Zn", "2a", 0.7488, 0, 0.2468], ["Te", "2a", 0.1938, 0, 0.0712], ["Te", "2a", 0.4383, 0, 0.7911], ["Te", "2a", 0.6753, 0, 0.5347], ["Te", "2a", 0.9306, 0, 0.3174]], "relaxed_in": "r²SCAN+rVV10", "starting_structure": "a calculated one from the Alexandria database"}, "values": {"host_band_gap_eV": 1.83, "stable_charges": [0], "transition_levels": [], "formation_energy_with_fermi_level_at_valence_band_top_eV": {"0": 0.03}, "formation_energy_with_fermi_level_in_mid_gap_eV": 0.03, "growth_for_these_energies": {"favours_the_defect": "most", "chemical_potentials_from_elements_at_0_K_eV": {"Cd": 0.0, "Zn": -0.04}, "in_equilibrium_with": ["the phases into which the crystal would decompose, in its place", "solid CdTe from the Materials Project"]}}, "ground_state": {"method": "r²SCAN+rVV10", "program": "our DFT code", "energy_above_hull_meV_per_atom": 8, "magnetic_order": "none"}, "notes_on_the_results": {"notes": ["Aligned by the mean electrostatic potential, HSE06's valence-band top lies 0.24 eV below r²SCAN+rVV10's, and its conduction-band bottom 0.20 eV above r²SCAN+rVV10's, whose gap is 1.39 eV with the supercell's settings. These values leave out spin–orbit coupling, which narrows the ground state's gap by 0.25 eV. Unless it is said below, a deep level stays put while those edges move, so its depth changes by that edge's shift.", "The defect is neutral at every Fermi level, with no level in the gap.", "At a charge of 0, it has 4 Te at 2.78 to 2.80 Å, where Zn had 4 Te at 2.63 to 2.66 Å.", "These energies put the crystal 8 meV per atom above its competing phases of other formulas, which is within the functional's error, so it is taken as level with them, which narrows the chemical potentials' range or fixes them.", "Another form of this crystal is 4 meV per atom lower, so this one may be unstable to a distortion that this supercell can't hold."]}, "run_times": {"this_property": ["Our DFT code, r²SCAN single point, 2 runs (8 atoms): 8 s (36 k-points) and 20 s (160 k-points) on 4 vCPUs (AMD EPYC).", "Our DFT code, r²SCAN single point with band energies, 3 runs (8 atoms): from 9 s (36 k-points, bands at 11 k-points) to 29 s (36 k-points, bands at 100 k-points) on 4 vCPUs (AMD EPYC), summing to 56 s.", "Our DFT code, HSE06 single point (8 atoms, 72 k-points): 2.2 min on 16 vCPUs (AMD EPYC).", "Our DFT code, r²SCAN DFPT Γ-point phonons, permittivity and Born charges with their ground state (8 atoms, 96 k-points, 432-point k-mesh for the density and further k-points of its own for the field's response): 3.7 min on 16 vCPUs (AMD EPYC).", "pydefect, finite-size charge corrections, 12 runs: 2 to 3 s each on 4 vCPUs, summing to 29 s.", "Its runs, timed or not, include those on the perfect crystal, and any on an element, but not those behind its hull of competing phases."]}}